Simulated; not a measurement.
{"material": "amorphous SiO₂/largely crystalline HfO₂ with an oxide layer of 75% Yb and 25% Ti", "family": "dipole layers between amorphous silica and largely crystalline hafnia", "design": {"dopant": "Ti", "codopant": "Yb", "share": 75}, "added_cations_1e14_per_cm2": {"Ti": 1.81, "Yb": 5.44}, "method": "Learned potentials made this structure. NEP89 quenched the two films, and PET-MAD relaxed them, and then, with every mass set to 25 u, melted the middle of the stack at 5000 K, held it at 3200 K for 4.5 ps, cooled it to 1400 K in 9 ps and then to 100 K, and relaxed it. r²SCAN in VASP at 420 eV (PAW, Γ point, dipole correction) then relaxed it for up to 12 steps, towards 0.12 eV/Å. Atoms tagged 0 stayed where the potentials put them, and those tagged 2 moved as one body. A threshold shift is the vacuum step of a blank, which is the same stack with a layer of HfO₂, less this stack's. The learned potential is poor for open 4f shells, so it melted Lu in place of Yb, and only the DFT relaxation tells the two apart. There Yb is trivalent, with its 4f electrons held in the core, so their levels are left out of the gap. Our DFT code has no PAW file of Eu, Gd or Yb with 4f in the core, so VASP calculated these cells. The undoped ones are our DFT code's.", "check_against_measurements": "This method missed its check: for six elements, differences between mean shifts were 0.32 V off, where 0.25 was allowed and predicting no change gives 0.44. That supports a large change's direction, and not its size. The other quantities are unchecked. Measured with Ti alone, in other stacks: about +0.25 V for 1 nm of its oxide (Maeng et al., Applied Physics Letters 96, 082905, 2010). No measured shift was compared for Yb.", "limits": "There is no silicon channel, gate metal or fixed charge, and the layer was put at the interface by hand. The potentials have no explicit long-range electrostatics. PET-MAD's energies favour large dipoles more than r²SCAN's do, so it probably exaggerates differences between layers. The slab's free faces can set its gap. The melt's height is fixed by an assumed volume for each oxide, which the added thickness mostly repeats.", "note": "This is one small glass. Its step scatters from glass to glass by 0.6 to 1.2 V, depending on the layer, so only the mean of many is a prediction. A state's shares are of its weight inside VASP's PAW spheres, and another division would give other shares.", "zero_of_the_shifts": "The blank only adds HfO₂ to HfO₂, which should shift nothing, yet its vacuum step lies 0.26 ± 0.05 V from that of the stack with no layer, for an unknown cause. So the zero of these shifts is unsure by about that much, and those from the blank were mostly more negative than the measured ones. This layer's mean shift is negative from the blank and positive from the stack with no layer, so the calculation doesn't show which way it moves a threshold.", "threshold_shift_of_all_cells_V": {"mean": -0.137, "standard_error": 0.068, "cells": 126, "mean_from_the_stack_with_no_layer": 0.123}, "r2SCAN": {"vacuum_step_hafnia_less_silica_eV": -2.439, "slab_gap_eV": 2.769, "highest_filled_state_shares": {"Si": 0.01, "O": 0.96, "Hf": 0.0, "Yb": 0.04, "Ti": 0.0}, "lowest_empty_state_shares": {"Si": 0.0, "O": 0.1, "Hf": 0.06, "Yb": 0.0, "Ti": 0.84}, "threshold_shift_V": 0.966, "largest_force_left_eV_per_angstrom": 0.122, "dopants": {"Ti": {"effective_coordination_number": 4.73, "oxygen_bond_angstrom": 1.911, "share_of_its_oxygens_on_Si": 0.5, "share_of_its_oxygens_on_Hf": 0.5}, "Yb": {"effective_coordination_number": 5.38, "oxygen_bond_angstrom": 2.214, "share_of_its_oxygens_on_Si": 0.62, "share_of_its_oxygens_on_Hf": 0.42}}, "Si_O_Si_bridges": 39, "oxygens_on_one_Si": 18, "O_O_bonds": 0}, "structure_from_the_learned_potentials": {"cell_angstrom": [10.5, 10.5, 29.0], "elements": "Si Si O O O O O Si O O Si O O O Si O O O Si O O Si Si O O O O Si O O O O Si O Si O Si O Si O O O O O Si O Si Si Si O O Si Si O O O O O O Si O O O O O Si O Si Si O Si O O O O Hf O Hf Hf Hf O O O O O O Hf Hf Hf O O O Hf Hf Hf O O O O O Hf O O O O Hf Hf O O Hf O Hf O O O Hf Hf O O O Hf Hf O O Hf O Hf Hf O Hf O Hf O O O O O O O O O O O O Yb O O O O O O Yb O Yb Yb O Yb O Ti O O O O Ti Yb", "tags": "000111010100000011001001000110110001111011011111100000000101101100010110222122122112112112122112112122221111222212121212121111222122111111112222111111111111111111111", "positions_angstrom": [[7.484, 8.54, 6.173], [7.099, 0.85, 6.162], [1.597, 6.34, 5.831], [8.587, 6.003, 15.91], [0.064, 9.882, 15.159], [9.048, 8.239, 11.029], [4.735, 9.194, 8.84], [2.083, 10.272, 11.023], [6.748, 2.186, 5.295], [7.927, 2.518, 10.095], [2.865, 2.581, 6.298], [6.34, 3.605, 7.406], [8.898, 7.745, 6.22], [1.711, 3.65, 5.861], [1.023, 4.974, 6.472], [5.766, 0.5, 7.061], [3.015, 1.679, 14.783], [8.888, 3.896, 13.826], [5.43, 6.338, 5.936], [4.28, 2.982, 5.658], [4.525, 3.123, 10.197], [6.027, 9.98, 8.312], [9.657, 0.68, 7.992], [9.629, 4.601, 9.348], [5.428, 6.012, 7.552], [2.886, 7.628, 7.788], [1.308, 4.886, 8.074], [9.775, 4.464, 12.598], [1.064, 6.105, 10.516], [9.919, 5.189, 6.28], [6.527, 0.318, 9.591], [9.927, 4.274, 17.902], [6.574, 5.019, 8.188], [10.076, 2.051, 8.786], [5.82, 3.424, 5.865], [9.927, 3.279, 11.471], [7.249, 1.181, 10.739], [0.682, 4.796, 13.308], [3.699, 3.146, 14.551], [6.456, 7.503, 5.507], [2.949, 1.065, 10.324], [6.839, 7.28, 12.394], [7.07, 8.876, 7.721], [5.239, 2.632, 14.545], [5.31, 4.401, 10.864], [6.351, 4.947, 9.757], [8.498, 7.3, 12.243], [4.344, 8.788, 14.375], [9.481, 9.747, 10.623], [3.097, 2.569, 7.897], [2.08, 8.963, 5.701], [1.762, 10.338, 6.532], [2.645, 7.499, 6.183], [8.332, 1.097, 7.181], [2.472, 10.2, 7.976], [7.482, 9.965, 5.361], [10.321, 6.966, 8.231], [2.557, 8.933, 10.211], [4.007, 6.961, 5.494], [0.384, 5.684, 9.159], [4.308, 5.572, 11.454], [2.395, 1.121, 5.777], [9.354, 9.979, 9.027], [9.026, 5.802, 12.039], [0.201, 0.15, 6.861], [9.241, 6.435, 7.11], [7.943, 5.784, 7.801], [9.455, 3.104, 9.9], [3.154, 8.936, 8.709], [0.462, 10.26, 11.002], [3.065, 2.567, 9.556], [5.884, 4.93, 5.209], [5.542, 4.127, 21.775], [5.544, 7.627, 21.768], [8.069, 0.633, 21.969], [1.009, 9.014, 18.494], [8.066, 7.632, 21.966], [4.285, 0.627, 23.352], [5.645, 0.509, 19.496], [9.535, 4.129, 23.364], [2.815, 7.624, 21.959], [6.857, 4.464, 17.898], [0.977, 6.094, 15.933], [0.294, 0.64, 21.771], [3.37, 3.352, 12.962], [1.65, 5.804, 20.22], [4.286, 4.125, 23.357], [8.222, 9.226, 18.095], [3.361, 7.43, 19.851], [5.575, 2.379, 23.732], [8.857, 8.052, 13.641], [0.291, 4.127, 21.781], [9.535, 7.63, 23.353], [8.263, 3.099, 18.172], [0.64, 4.154, 19.537], [3.136, 2.373, 23.787], [2.02, 9.098, 20.187], [5.11, 9.907, 13.451], [0.327, 9.382, 23.715], [6.107, 5.476, 14.636], [1.703, 9.378, 22.248], [0.293, 7.626, 21.77], [2.819, 0.63, 21.962], [3.136, 9.375, 23.773], [1.913, 2.748, 20.156], [9.061, 0.823, 20.123], [1.761, 0.316, 15.517], [9.66, 2.676, 19.8], [8.385, 5.885, 23.785], [9.538, 0.631, 23.355], [5.546, 0.637, 21.773], [1.699, 2.377, 22.261], [2.302, 7.426, 18.125], [5.575, 9.378, 23.72], [4.596, 2.189, 19.297], [6.951, 5.88, 22.257], [9.173, 0.887, 15.818], [8.067, 4.13, 21.978], [4.349, 5.719, 19.772], [3.137, 5.88, 23.783], [3.669, 3.841, 19.81], [6.954, 9.382, 22.256], [1.677, 10.496, 17.454], [0.354, 1.984, 15.637], [6.728, 5.86, 16.536], [7.306, 9.771, 20.047], [4.284, 7.624, 23.347], [1.699, 5.874, 22.26], [8.388, 9.38, 23.784], [2.716, 5.772, 16.804], [0.326, 5.882, 23.732], [6.951, 2.381, 22.263], [3.03, 9.215, 15.189], [9.888, 8.12, 17.602], [4.566, 8.912, 19.112], [2.407, 4.358, 18.22], [8.228, 9.436, 16.063], [3.313, 4.368, 15.508], [7.186, 1.931, 19.895], [4.633, 6.71, 16.965], [8.387, 2.38, 23.791], [5.575, 5.878, 23.724], [0.327, 2.377, 23.734], [2.816, 4.126, 21.975], [4.17, 1.239, 12.647], [5.6, 8.656, 15.496], [6.206, 4.308, 12.229], [8.722, 0.858, 17.966], [4.268, 7.33, 13.637], [6.918, 7.621, 17.772], [6.263, 1.566, 11.957], [2.215, 4.853, 11.751], [2.559, 10.388, 12.535], [10.129, 4.221, 15.614], [7.058, 2.835, 13.656], [1.958, 3.459, 10.241], [7.204, 9.467, 14.131], [8.364, 2.81, 16.219], [5.552, 6.106, 13.03], [9.847, 9.645, 19.509], [8.408, 0.217, 11.391], [7.952, 0.919, 14.259], [6.174, 10.222, 17.723], [5.327, 8.464, 17.407], [9.935, 7.692, 15.521]]}, "structure_after_r2SCAN": {"cell_angstrom": [10.5, 10.5, 29.0], "elements": "Si Si O O O O O Si O O Si O O O Si O O O Si O O Si Si O O O O Si O O O O Si O Si O Si O Si O O O O O Si O Si Si Si O O Si Si O O O O O O Si O O O O O Si O Si Si O Si O O O O Hf O Hf Hf Hf O O O O O O Hf Hf Hf O O O Hf Hf Hf O O O O O Hf O O O O Hf Hf O O Hf O Hf O O O Hf Hf O O O Hf Hf O O Hf O Hf Hf O Hf O Hf O O O O O O O O O O O O Yb O O O O O O Yb O Yb Yb O Yb O Ti O O O O Ti Yb", "tags": "000111010100000011001001000110110001111011011111100000000101101100010110222122122112112112122112112122221111222212121212121111222122111111112222111111111111111111111", "positions_angstrom": [[7.484, 8.54, 6.173], [7.099, 0.85, 6.162], [1.597, 6.34, 5.831], [8.749, 5.911, 15.744], [0.209, 9.767, 14.902], [9.121, 8.098, 10.859], [4.735, 9.194, 8.84], [2.043, 10.231, 11.036], [6.748, 2.186, 5.295], [7.996, 2.441, 10.192], [2.865, 2.581, 6.298], [6.34, 3.605, 7.406], [8.898, 7.745, 6.22], [1.711, 3.65, 5.861], [1.023, 4.974, 6.472], [5.766, 0.5, 7.061], [3.238, 1.555, 14.629], [8.998, 3.821, 13.738], [5.43, 6.338, 5.936], [4.28, 2.982, 5.658], [4.626, 2.968, 10.162], [6.027, 9.98, 8.312], [9.657, 0.68, 7.992], [9.628, 4.593, 9.357], [5.428, 6.012, 7.552], [2.886, 7.628, 7.788], [1.308, 4.886, 8.074], [9.872, 4.399, 12.519], [1.1, 6.057, 10.523], [9.919, 5.189, 6.28], [6.522, 0.324, 9.588], [10.051, 4.113, 17.686], [6.574, 5.019, 8.188], [10.076, 2.051, 8.786], [5.82, 3.424, 5.865], [10.08, 3.211, 11.42], [7.277, 1.101, 10.77], [0.762, 4.763, 13.26], [3.893, 3.056, 14.49], [6.456, 7.503, 5.507], [2.934, 1.026, 10.353], [6.901, 7.21, 12.22], [7.07, 8.876, 7.721], [5.436, 2.68, 14.728], [5.391, 4.259, 10.83], [6.424, 4.86, 9.752], [8.552, 7.191, 12.085], [4.466, 8.662, 14.198], [9.48, 9.646, 10.568], [3.097, 2.569, 7.897], [2.08, 8.963, 5.701], [1.762, 10.338, 6.532], [2.645, 7.499, 6.183], [8.332, 1.097, 7.181], [2.472, 10.2, 7.976], [7.482, 9.965, 5.361], [10.321, 6.966, 8.231], [2.551, 8.917, 10.213], [4.007, 6.961, 5.494], [0.388, 5.68, 9.162], [4.404, 5.469, 11.353], [2.395, 1.121, 5.777], [9.338, 9.971, 9.002], [9.084, 5.695, 11.935], [0.201, 0.15, 6.861], [9.241, 6.435, 7.11], [7.943, 5.784, 7.801], [9.486, 3.087, 9.898], [3.154, 8.936, 8.709], [0.429, 10.215, 10.988], [3.119, 2.52, 9.544], [5.884, 4.93, 5.209], [5.669, 3.937, 21.507], [5.671, 7.438, 21.5], [8.197, 0.444, 21.701], [1.15, 8.888, 18.265], [8.194, 7.442, 21.698], [4.413, 0.438, 23.084], [5.773, 0.346, 19.236], [9.662, 3.94, 23.096], [2.943, 7.434, 21.691], [7.052, 4.37, 17.731], [1.111, 6.008, 15.786], [0.422, 0.45, 21.502], [3.595, 3.289, 12.892], [1.758, 5.61, 19.982], [4.414, 3.936, 23.089], [8.379, 9.098, 17.839], [3.531, 7.318, 19.616], [5.702, 2.19, 23.464], [8.944, 7.972, 13.452], [0.418, 3.938, 21.513], [9.663, 7.441, 23.085], [8.391, 2.949, 17.957], [0.776, 3.966, 19.286], [3.263, 2.184, 23.518], [2.171, 8.947, 19.958], [5.163, 9.797, 13.246], [0.454, 9.192, 23.447], [6.247, 5.449, 14.517], [1.831, 9.188, 21.98], [0.42, 7.436, 21.502], [2.947, 0.441, 21.693], [3.264, 9.186, 23.505], [2.049, 2.56, 19.918], [9.198, 0.658, 19.872], [1.899, 0.206, 15.255], [9.798, 2.505, 19.574], [8.513, 5.696, 23.517], [9.666, 0.442, 23.087], [5.673, 0.448, 21.505], [1.827, 2.188, 21.992], [2.438, 7.314, 17.934], [5.702, 9.189, 23.451], [4.732, 2.035, 19.105], [7.079, 5.69, 21.989], [9.338, 0.757, 15.608], [8.194, 3.941, 21.71], [4.434, 5.564, 19.546], [3.264, 5.691, 23.515], [3.779, 3.679, 19.567], [7.081, 9.192, 21.988], [1.775, 10.353, 17.194], [0.519, 1.866, 15.424], [6.918, 5.778, 16.385], [7.44, 9.614, 19.783], [4.411, 7.435, 23.079], [1.826, 5.685, 21.992], [8.515, 9.191, 23.516], [2.836, 5.682, 16.642], [0.453, 5.692, 23.463], [7.078, 2.192, 21.994], [3.211, 9.104, 15.097], [10.048, 8.029, 17.347], [4.722, 8.809, 18.902], [2.519, 4.196, 17.995], [8.372, 9.335, 15.824], [3.356, 4.28, 15.368], [7.325, 1.768, 19.66], [4.765, 6.614, 16.804], [8.515, 2.19, 23.523], [5.702, 5.689, 23.456], [0.454, 2.188, 23.466], [2.943, 3.937, 21.707], [4.187, 1.148, 12.494], [5.783, 8.51, 15.244], [6.28, 4.195, 12.2], [8.88, 0.704, 17.739], [4.296, 7.208, 13.469], [7.067, 7.521, 17.556], [6.32, 1.49, 12.003], [2.332, 4.854, 11.743], [2.499, 10.35, 12.563], [10.309, 4.106, 15.447], [7.166, 2.773, 13.685], [2.081, 3.47, 10.249], [7.316, 9.429, 13.868], [8.502, 2.663, 16.022], [5.643, 6.018, 12.909], [9.996, 9.49, 19.289], [8.353, 0.01, 11.396], [8.098, 0.845, 14.091], [6.308, 10.112, 17.466], [5.46, 8.368, 17.15], [10.081, 7.589, 15.28]]}, "run_times": ["melt and quench of 2 cells with the learned potential PET-MAD, 64 runs (165 atoms): 2,220 to 6,643 s each on 4 vCPUs (AMD EPYC, Intel Xeon).", "r²SCAN relaxation in VASP, 127 runs (165 atoms): 1,233 to 15,288 s each on 16 vCPUs (AMD EPYC, Intel Xeon).", "HSE06 single point in VASP, 4 runs (165 atoms): 1,239 to 1,842 s each on 16 vCPUs (AMD EPYC, Intel Xeon)."]}